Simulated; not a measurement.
{"material": "amorphous SiO₂/largely crystalline HfO₂ with an oxide layer of Sr, at 10.9×10¹⁴ cations/cm²", "family": "thinner and thicker dipole layers between amorphous silica and largely crystalline hafnia", "design": {"dopant": "Sr", "codopant": null, "share": 50, "cations": 12}, "added_cations_1e14_per_cm2": {"Sr": 10.88}, "method": "Learned potentials made this structure. NEP89 quenched the two films, and PET-MAD relaxed them, and then, with every mass set to 25 u, melted the middle of the stack at 5000 K, held it at 3200 K for 4.5 ps, cooled it to 1400 K in 9 ps and then to 100 K, and relaxed it. r²SCAN at 500 eV (PAW, Γ point, dipole correction) then relaxed it for up to 12 steps, towards 0.12 eV/Å. Atoms tagged 0 stayed where the potentials put them, and those tagged 2 moved as one body. The undoped stacks' and crystalline oxides' values were calculated beforehand in the DFT code, with the same PAW files. A threshold shift is the vacuum step of a blank, which is the same stack with a layer of HfO₂, less this stack's. The blank's layer has as many cations as this one. What HSE06 adds to the blank is taken from a blank with eight. No cell was tested for whether bonds still join the silica to the hafnia.", "check_against_measurements": "At this dose the method failed its check. With La, Al and Y, mean shifts from the blank were 0.37 V off, where predicting no shift gives 0.29, though the three came out in the measured order. From the stack with no layer, which wasn't the check's zero, they were 0.20 V off. The measured values were interpolated or scaled from other doses, and the other elements and quantities are unchecked at this one. Measured with Sr alone, in other stacks: the most negative of five caps of unknown dose (Kirsch et al., Applied Physics Letters, 2008), whose shifts were 0.25 to 0.6 V in size (Sivasubramani et al., VLSI Symposium 2007).", "limits": "There is no silicon channel, gate metal or fixed charge, and the layer was put at the interface by hand. The potentials have no explicit long-range electrostatics. PET-MAD's energies favour large dipoles more than r²SCAN's do, so it probably exaggerates differences between layers. The slab's free faces can set its gap. The melt's height is fixed by an assumed volume for each oxide, which the added thickness mostly repeats.", "note": "This is one small glass. Its step scatters from glass to glass by 0.6 to 1.2 V, depending on the layer, so only the mean of many is a prediction. A state's shares are as the DFT code divides it among the atoms, and another division would give other shares.", "zero_of_the_shifts": "The blank only adds HfO₂ to HfO₂, which should shift nothing, yet its vacuum step lies 0.41 ± 0.05 V from that of the stack with no layer, for an unknown cause. So the zero of these shifts is unsure by about that much, and those from the blank were mostly more negative than the measured ones.", "threshold_shift_of_all_cells_V": {"mean": -1.608, "standard_error": 0.092, "cells": 128, "mean_from_the_stack_with_no_layer": -1.198}, "r2SCAN": {"vacuum_step_hafnia_less_silica_eV": -1.254, "slab_gap_eV": 3.854, "highest_filled_state_shares": {"O": 0.91, "Si": 0.0, "Hf": 0.0, "Sr": 0.09}, "lowest_empty_state_shares": {"O": 0.39, "Si": 0.0, "Hf": 0.61, "Sr": 0.0}, "threshold_shift_V": -0.728, "largest_force_left_eV_per_angstrom": 0.103, "dopants": {"Sr": {"effective_coordination_number": 5.67, "oxygen_bond_angstrom": 2.548, "share_of_its_oxygens_on_Si": 0.51, "share_of_its_oxygens_on_Hf": 0.53}}, "Si_O_Si_bridges": 41, "oxygens_on_one_Si": 14, "O_O_bonds": 0}, "structure_from_the_learned_potentials": {"cell_angstrom": [10.5, 10.5, 30.0], "elements": "O O O O Si O Si O O O O O Si O O Si Si Si O Si Si O O O Si O Si O O Si O O O Si O O O O O Si Si O O Si O O O O O Si Si O O O O O O Si Si O Si O O O Si Si O O Si O O Si O O Hf Hf O O O O O O O O O Hf Hf O Hf O Hf Hf Hf Hf O O Hf O Hf O O O O O O O O Hf Hf O Hf Hf Hf O O O Hf O O O O O O Hf O Hf O O O O O O Hf Hf O O O Hf O O O O Hf Hf O O Sr Sr O Sr Sr Sr Sr Sr O O O Sr O O Sr O Sr Sr O Sr O O", "tags": "101100001101111010111001000011101101111100010001011101000000111001010010112112121122211212111222212212111212222211222221211211111212212111122212111111111111111111111111", "positions_angstrom": [[2.396, 5.668, 10.012], [8.443, 6.073, 7.582], [6.488, 5.657, 13.176], [3.742, 7.973, 10.294], [9.724, 2.888, 8.064], [2.887, 0.908, 7.768], [4.263, 3.494, 6.736], [10.034, 6.24, 5.573], [0.7, 9.703, 9.789], [4.204, 10.061, 14.806], [4.219, 4.968, 6.069], [9.073, 6.029, 10.432], [3.348, 1.811, 9.014], [5.053, 5.756, 10.11], [0.805, 6.398, 11.982], [7.697, 0.242, 5.594], [9.959, 5.451, 11.672], [8.454, 5.959, 5.949], [0.14, 0.788, 11.659], [6.53, 4.478, 14.327], [6.707, 7.284, 13.423], [3.634, 6.554, 7.931], [2.22, 6.694, 5.767], [2.015, 1.709, 9.974], [1.938, 1.7, 6.682], [7.77, 4.581, 5.359], [6.352, 8.117, 5.853], [4.83, 7.526, 5.709], [9.197, 5.073, 13.051], [5.877, 0.456, 10.487], [2.872, 4.469, 12.386], [3.028, 2.708, 5.98], [8.908, 8.795, 8.805], [8.65, 5.216, 8.994], [8.655, 2.882, 6.876], [9.783, 1.731, 9.33], [7.518, 4.177, 9.313], [8.171, 7.968, 13.297], [0.411, 4.165, 11.253], [0.524, 0.956, 10.124], [7.491, 9.409, 8.237], [9.236, 10.458, 5.15], [0.541, 7.594, 7.667], [2.939, 9.126, 14.338], [6.641, 9.567, 5.121], [3.904, 3.24, 8.328], [10.012, 4.357, 8.698], [6.592, 9.906, 9.482], [6.643, 8.289, 7.436], [3.784, 6.459, 9.552], [9.449, 4.647, 14.672], [4.933, 10.097, 11.5], [7.672, 0.173, 7.228], [3.108, 8.649, 12.711], [0.144, 10.117, 7.435], [0.609, 8.67, 5.266], [5.844, 3.1, 6.565], [0.024, 8.908, 8.515], [0.727, 7.261, 6.067], [7.322, 1.73, 5.041], [1.804, 5.065, 11.378], [5.173, 4.611, 15.211], [6.641, 3.018, 13.698], [1.306, 0.767, 5.51], [0.179, 10.134, 5.804], [4.357, 8.619, 11.639], [0.671, 2.4, 7.483], [10.448, 5.552, 15.53], [3.73, 6.478, 6.333], [7.495, 7.1, 5.307], [4.712, 1.38, 9.75], [7.357, 3.101, 5.948], [7.314, 6.597, 18.901], [2.332, 2.118, 16.458], [7.376, 7.164, 24.53], [0.996, 3.859, 20.861], [7.308, 8.75, 20.723], [8.524, 1.914, 24.958], [1.799, 8.481, 19.849], [8.85, 3.665, 23.145], [0.044, 1.936, 21.149], [10.069, 6.845, 19.145], [3.274, 5.41, 24.956], [0.876, 3.661, 22.953], [0.837, 8.913, 24.911], [0.962, 0.001, 20.715], [9.275, 1.984, 19.28], [8.525, 8.912, 24.959], [6.121, 3.78, 20.765], [6.125, 3.666, 22.946], [3.694, 9.073, 19.495], [5.115, 10.005, 16.668], [0.641, 7.186, 20.798], [7.376, 3.664, 24.532], [3.28, 8.917, 24.955], [6.084, 8.915, 24.9], [4.716, 8.916, 23.425], [10.274, 3.912, 19.264], [9.968, 8.914, 23.436], [3.279, 1.914, 24.954], [7.029, 9.494, 16.764], [3.596, 3.664, 23.138], [5.113, 4.124, 19.02], [9.745, 8.776, 16.34], [2.806, 0.331, 20.155], [3.6, 7.164, 23.145], [5.303, 1.409, 16.55], [4.715, 1.916, 23.425], [7.379, 0.162, 24.532], [0.835, 1.915, 24.913], [9.967, 1.915, 23.437], [2.129, 3.662, 24.535], [6.274, 0.02, 20.764], [10.228, 8.942, 21.336], [8.848, 7.167, 23.14], [6.079, 5.415, 24.902], [2.129, 7.164, 24.536], [6.126, 7.162, 22.944], [0.878, 7.167, 22.952], [4.836, 5.37, 21.299], [3.599, 0.167, 23.138], [2.041, 5.704, 20.841], [2.755, 5.646, 17.726], [2.134, 0.163, 24.537], [10.483, 0.276, 19.05], [6.196, 7.12, 20.729], [7.384, 5.475, 21.192], [2.493, 3.472, 19.692], [5.307, 10.303, 18.97], [0.832, 5.418, 24.904], [4.628, 7.151, 19.317], [8.522, 5.417, 24.955], [4.713, 5.413, 23.427], [3.514, 5.307, 19.485], [6.083, 1.917, 24.899], [4.818, 8.913, 21.286], [10.053, 5.397, 21.341], [8.709, 5.352, 19.696], [5.348, 1.927, 21.166], [8.852, 0.164, 23.146], [0.878, 0.163, 22.956], [6.127, 0.163, 22.946], [8.201, 8.986, 15.196], [9.963, 5.417, 23.431], [2.883, 7.721, 15.113], [7.772, 3.483, 19.6], [8.772, 1.982, 12.563], [5.782, 3.705, 10.698], [3.476, 9.176, 17.508], [3.836, 1.936, 18.509], [1.261, 7.432, 16.855], [8.677, 8.964, 18.709], [0.444, 8.976, 12.299], [0.987, 3.906, 17.076], [6.859, 1.446, 11.208], [1.545, 9.907, 14.313], [9.775, 3.07, 14.699], [7.595, 2.06, 15.899], [8.581, 0.256, 14.525], [5.507, 7.765, 12.417], [3.837, 6.097, 13.736], [6.338, 7.62, 14.984], [5.672, 6.149, 17.11], [0.367, 0.702, 15.973], [7.845, 0.742, 19.847], [3.888, 2.149, 14.731], [9.394, 2.119, 17.376], [7.852, 4.789, 15.291]]}, "structure_after_r2SCAN": {"cell_angstrom": [10.5, 10.5, 30.0], "elements": "O O O O Si O Si O O O O O Si O O Si Si Si O Si Si O O O Si O Si O O Si O O O Si O O O O O Si Si O O Si O O O O O Si Si O O O O O O Si Si O Si O O O Si Si O O Si O O Si O O Hf Hf O O O O O O O O O Hf Hf O Hf O Hf Hf Hf Hf O O Hf O Hf O O O O O O O O Hf Hf O Hf Hf Hf O O O Hf O O O O O O Hf O Hf O O O O O O Hf Hf O O O Hf O O O O Hf Hf O O Sr Sr O Sr Sr Sr Sr Sr O O O Sr O O Sr O Sr Sr O Sr O O", "tags": "101100001101111010111001000011101101111100010001011101000000111001010010112112121122211212111222212212111212222211222221211211111212212111122212111111111111111111111111", "positions_angstrom": [[2.158, 5.644, 9.925], [8.443, 6.073, 7.582], [6.307, 5.812, 12.869], [3.525, 8.014, 10.146], [9.724, 2.888, 8.064], [2.887, 0.908, 7.768], [4.263, 3.494, 6.736], [10.034, 6.24, 5.573], [0.685, 9.711, 9.788], [3.789, 10.302, 14.519], [4.219, 4.968, 6.069], [9.101, 6.201, 10.291], [3.363, 1.816, 8.998], [4.689, 5.721, 10.386], [0.735, 6.328, 11.97], [7.697, 0.242, 5.594], [9.824, 5.538, 11.581], [8.454, 5.959, 5.949], [0.176, 0.811, 11.661], [6.214, 4.639, 14.028], [6.563, 7.421, 13.115], [3.634, 6.554, 7.931], [2.22, 6.694, 5.767], [2.046, 1.709, 9.978], [1.938, 1.7, 6.682], [7.77, 4.581, 5.359], [6.352, 8.117, 5.853], [4.83, 7.526, 5.709], [8.886, 5.241, 12.833], [5.842, 0.459, 10.424], [2.634, 4.257, 12.262], [3.028, 2.708, 5.98], [8.907, 8.805, 8.8], [8.665, 5.251, 8.978], [8.655, 2.882, 6.876], [9.799, 1.738, 9.344], [7.532, 4.248, 9.399], [8.018, 8.126, 12.964], [0.15, 4.148, 11.196], [0.555, 0.942, 10.123], [7.491, 9.409, 8.237], [9.236, 10.458, 5.15], [0.541, 7.594, 7.667], [2.754, 9.089, 14.185], [6.641, 9.567, 5.121], [3.904, 3.24, 8.328], [10.012, 4.357, 8.698], [6.565, 9.859, 9.481], [6.643, 8.289, 7.436], [3.576, 6.446, 9.555], [9.097, 4.787, 14.433], [4.69, 10.227, 11.319], [7.672, 0.173, 7.228], [2.892, 8.726, 12.532], [0.144, 10.117, 7.435], [0.609, 8.67, 5.266], [5.844, 3.1, 6.565], [0.024, 8.908, 8.515], [0.727, 7.261, 6.067], [7.322, 1.73, 5.041], [1.602, 4.944, 11.276], [4.809, 4.84, 14.803], [6.269, 3.212, 13.311], [1.306, 0.767, 5.51], [0.179, 10.134, 5.804], [4.132, 8.75, 11.453], [0.671, 2.4, 7.483], [10.047, 5.773, 15.245], [3.73, 6.478, 6.333], [7.495, 7.1, 5.307], [4.789, 1.434, 9.615], [7.357, 3.101, 5.948], [6.634, 6.932, 18.49], [1.9, 2.316, 16.104], [6.736, 7.478, 24.116], [0.343, 4.178, 20.436], [6.684, 9.055, 20.355], [7.884, 2.228, 24.544], [1.198, 8.801, 19.51], [8.21, 3.979, 22.731], [-0.589, 2.243, 20.728], [9.427, 7.151, 18.764], [2.634, 5.724, 24.542], [0.236, 3.975, 22.538], [0.197, 9.227, 24.497], [0.366, 0.296, 20.315], [8.667, 2.28, 18.875], [7.885, 9.226, 24.544], [5.518, 4.086, 20.364], [5.485, 3.98, 22.531], [3.06, 9.393, 19.074], [4.648, 10.414, 16.394], [-0.001, 7.493, 20.393], [6.736, 3.978, 24.118], [2.64, 9.231, 24.54], [5.444, 9.229, 24.485], [4.076, 9.23, 23.011], [9.641, 4.228, 18.835], [9.328, 9.228, 23.022], [2.639, 2.228, 24.54], [6.583, 9.972, 16.25], [2.955, 3.978, 22.723], [4.493, 4.41, 18.66], [9.271, 8.939, 16.129], [2.208, 0.654, 19.737], [2.96, 7.478, 22.731], [4.849, 1.787, 16.186], [4.075, 2.23, 23.01], [6.739, 0.477, 24.117], [0.195, 2.229, 24.499], [9.327, 2.229, 23.023], [1.489, 3.976, 24.121], [5.676, 0.323, 20.379], [9.586, 9.256, 20.921], [8.208, 7.481, 22.726], [5.439, 5.729, 24.488], [1.489, 7.478, 24.122], [5.486, 7.476, 22.529], [0.238, 7.481, 22.537], [4.21, 5.684, 20.897], [2.959, 0.481, 22.724], [1.394, 6.006, 20.42], [2.252, 5.89, 17.306], [1.494, 0.478, 24.122], [9.91, 0.565, 18.651], [5.556, 7.435, 20.302], [6.757, 5.8, 20.772], [1.842, 3.772, 19.262], [4.743, 10.595, 18.555], [0.191, 5.732, 24.489], [3.955, 7.466, 18.928], [7.882, 5.731, 24.54], [4.073, 5.728, 23.013], [2.903, 5.597, 19.117], [5.443, 2.231, 24.484], [4.191, 9.244, 20.865], [9.4, 5.7, 20.926], [8.054, 5.671, 19.257], [4.734, 2.232, 20.75], [8.212, 0.478, 22.731], [0.238, 0.477, 22.542], [5.487, 0.477, 22.531], [7.854, 9.194, 14.884], [9.323, 5.731, 23.016], [3.096, 7.686, 14.919], [7.164, 3.769, 19.219], [8.808, 2.159, 12.273], [5.757, 3.697, 10.73], [2.894, 9.531, 17.093], [3.318, 2.269, 18.165], [0.863, 7.645, 16.3], [8.106, 9.251, 18.373], [-0.022, 8.986, 12.294], [0.517, 4.083, 16.757], [6.839, 1.4, 11.172], [1.188, 9.451, 14.367], [9.529, 3.245, 14.419], [7.206, 2.087, 15.419], [8.485, 0.371, 14.135], [5.364, 7.944, 12.136], [3.693, 6.208, 13.1], [6.206, 7.749, 14.665], [4.806, 6.572, 16.596], [0.063, 0.765, 15.83], [7.231, 1.034, 19.426], [3.421, 2.528, 14.335], [8.896, 2.315, 16.982], [7.515, 4.833, 15.022]]}, "run_times": ["melt and quench of 2 cells with the learned potential PET-MAD, 64 runs (168 atoms): 3,206 to 5,577 s each on 4 vCPUs (AMD EPYC, Intel Xeon).", "r²SCAN relaxation, 128 runs (168 atoms): 98 to 1,326 s each on 16 vCPUs (AMD EPYC, Intel Xeon).", "HSE06 single point, 4 runs (168 atoms): 426 to 1,154 s each on 16 vCPUs (AMD EPYC, Intel Xeon)."]}